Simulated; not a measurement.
{"series": "Ions by the loss of SMe2 from Zn(SMe2)X2, in the gas", "what_changes": "the ligand X", "about": "These values are gathered from the members' own records, and the series may have further members that aren't given here. A pair of members is compared in the methods that have both. The methods disagree on it if two put it in opposite orders, each by more than any stated margin, and it's otherwise too close to tell if one is within that margin. Signs are counted likewise. A percentage is null where the mean size is within the margin. Agreement between methods doesn't show that they're right.", "quantities": [{"quantity": "the threshold at 0 K of dissociative ionisation, in eV", "methods_and_checks": ["A threshold is the least energy that an electron has to bring for the parts at rest, with no barrier or resonance calculated, and a negative one means that the step gives out energy. Single points in PySCF, in a triple-zeta basis with diffuse functions (quadruple zeta for CCSD(T)), on ωB97X-D3(BJ) structures, with a shared spin–orbit shift and, unless the value is vertical, zero-point energy. A member may never have been made. Each ion has the lowest form that any start reached. Other isomers weren't searched for, and may lie lower. The check that follows covers only the members that are marked as within it. On 16 measured thresholds of dissociative ionisation (of halomethanes, three hydrides and three carbonyls), ωB97M-V is off by a mean of 0.25 eV (2.1%), which passes the limit of 3% that was set beforehand, as do its trends."], "members": [{"member": "e⁻ + ZnMe2(SMe2) → ZnMe2⁺ + Me2S + 2 e⁻ (X = Me)", "ωB97M-V": 9.25, "PBE0-D3(BJ)": 9.05, "r²SCAN-D4": 9.01, "B2GP-PLYP-D3(BJ)": 9.15, "CCSD(T)": 9.27}, {"member": "e⁻ + ZnEt2(SMe2) → ZnEt2⁺ + Me2S + 2 e⁻ (X = Et)", "ωB97M-V": 8.48, "PBE0-D3(BJ)": 8.22, "r²SCAN-D4": 8.13, "B2GP-PLYP-D3(BJ)": 8.39}, {"member": "e⁻ + ZnCl2(SMe2) → ZnCl2⁺ + Me2S + 2 e⁻ (X = Cl)", "ωB97M-V": 12.49, "PBE0-D3(BJ)": 12.25, "r²SCAN-D4": 12.08, "B2GP-PLYP-D3(BJ)": 12.5, "CCSD(T)": 12.52}], "agreement": {"margin": 0.05, "all methods": {"on_each_member's_sign": {"agree": 3, "disagree": 0}, "on_each_pair's_order": {"agree": 3, "disagree": 0}}, "PBE0-D3(BJ) against ωB97M-V": {"on_each_member's_sign": {"agree": 3, "disagree": 0}, "on_each_pair's_order": {"agree": 3, "disagree": 0}, "mean_difference": -0.233, "mean_absolute_difference_as_percent_of_the_mean_size": 2.3, "mean_absolute_difference_in_changes_between_members_as_percent_of_their_mean_size": 1.5}, "r²SCAN-D4 against ωB97M-V": {"on_each_member's_sign": {"agree": 3, "disagree": 0}, "on_each_pair's_order": {"agree": 3, "disagree": 0}, "mean_difference": -0.333, "mean_absolute_difference_as_percent_of_the_mean_size": 3.3, "mean_absolute_difference_in_changes_between_members_as_percent_of_their_mean_size": 4.2}, "B2GP-PLYP-D3(BJ) against ωB97M-V": {"on_each_member's_sign": {"agree": 3, "disagree": 0}, "on_each_pair's_order": {"agree": 3, "disagree": 0}, "mean_difference": -0.06, "mean_absolute_difference_as_percent_of_the_mean_size": 0.7, "mean_absolute_difference_in_changes_between_members_as_percent_of_their_mean_size": 2.7}, "CCSD(T) against ωB97M-V": {"on_each_member's_sign": {"agree": 2, "disagree": 0}, "on_each_pair's_order": {"agree": 1, "disagree": 0}, "mean_difference": 0.025, "mean_absolute_difference_as_percent_of_the_mean_size": 0.2, "mean_absolute_difference_in_changes_between_members_as_percent_of_their_mean_size": 0.3}}}]}